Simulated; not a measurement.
{"formula": "YOF", "space_group": "P2_1/c", "property": "Bader charges", "method": {"name": "r²SCAN, with Bader's analysis of the density", "program": "our DFT code", "known_error": "In our tests on over 100 crystals, our DFT code's and VASP's mean charges of an element differed by 0.01 e in the median, and by about 0.3 e at most, in perchlorates, where our DFT code's match a calculation with all the electrons."}, "notes": ["A Bader charge is not an oxidation state: in a salt it's usually smaller, and in an alloy it also counts how the atoms share the space.", "Our own script averages the atoms' charges, and gives any maximum of the density on a bond between two like atoms of a non-metal or metalloid to those atoms.", "The remaining notes are on the crystal's structure and ground state.", "The gap in r²SCAN is typically 20 to 30% too narrow, by our tests."], "values": {"mean_charges_e": {"Y": 2.28, "O": -1.44, "F": -0.84}, "mean_basin_volumes_Å3": {"Y": 12.5, "O": 14.9, "F": 15.2}}, "structure": {"cell": {"a": 5.607, "b": 5.502, "c": 5.596, "beta": 99.7}, "sites": [["Y", "4e", 0.1953, 0.0245, 0.2863], ["O", "4e", 0.036, 0.7478, 0.51], ["F", "4e", 0.4468, 0.1868, 0.6422]], "relaxed_in": "r²SCAN", "starting_structure": "a calculated one from the Alexandria database"}, "ground_state": {"method": "r²SCAN", "program": "our DFT code", "energy_above_hull_meV_per_atom": 6, "magnetic_order": "none"}, "notes_on_the_results": {"notes": ["The remaining notes are on the crystal's structure and ground state.", "The crystal lies 6 meV per atom above another structure of this formula, a measured one (COD 2106385) in space group R-3m."]}, "run_times": {"this_property": ["Our DFT code, r²SCAN single point with Bader charges (12 atoms, 224 k-points): 12 s on 4 vCPUs (AMD EPYC)."]}}